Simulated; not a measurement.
{"formula": "Hg3(AsO4)Br", "space_group": "P2_13", "property": "lattice thermal conductivity", "of": {"temperature_K": 600}, "method": {"name": "the phonons' Boltzmann equation by relaxation times, with three-phonon and isotope scattering, and wave-like tunnelling between branches, on forces from r²SCAN", "program": "The DFT code and phono3py 4.13, with our own scripts for the force constants", "known_error": "In our tests near 300 K, some in PBEsol, crystals that were too anharmonic for this method or had imaginary modes came out at 0.3 to 4 times the measured value."}, "notes": ["Wavevectors q are in the reciprocal axes of the conventional cell.", "The values leave out spin–orbit coupling.", "The remaining notes are on the crystal's structure and ground state.", "The gap in r²SCAN is typically 20 to 30% too narrow, by our tests."], "caution": "Some of these results are doubtful; see the notes after them.", "values": {"conductivity_W_per_m_K": null}, "structure": {"cell": {"a": 8.528}, "sites": [["Hg", "12b", 0.058, 0.3984, 0.3573], ["As", "4a", 0.4826, 0.4826, 0.4826], ["O", "4a", 0.3689, 0.3689, 0.3689], ["O", "12b", 0.1034, 0.125, 0.3981], ["Br", "4a", 0.7393, 0.7393, 0.7393]], "relaxed_in": "r²SCAN", "starting_structure": "a measured one from the Crystallography Open Database"}, "ground_state": {"method": "r²SCAN", "program": "dft", "energy_above_hull_meV_per_atom": 0, "magnetic_order": "none"}, "notes_on_the_results": {"notes": ["The conductivity isn't settled, since the fitted force constants give imaginary phonons, among them one of 6i cm⁻¹ at q = (1/6, 1/6, 1/6) (in the Brillouin zone of P2_13), with 93% of its kinetic energy on Hg, which may be the fit's error or a real instability.", "With the imaginary modes simply left out, phono3py gives 1.2 W/(m K) at 600 K, as a mean over directions. That is by relaxation times and tunnelling, and without four-phonon scattering. It may be far off, and counts as no value. In our test in DFT, five real crystals with modes of up to 110i cm⁻¹ came out at 0.3 to 1.9 times their measured conductivities.", "In its harmonic spectrum, by frozen waves, a mode at Γ or on the zone's boundary is too soft, beside the calculation's noise, to be sure of its frequency or that it's real."]}, "run_times": {"this_property": ["Drawing of randomly displaced supercells: 2 s on 4 vCPUs (Intel Xeon).", "r²SCAN single point, 42 runs: from 8 s (108 atoms, 2 k-points) to 97 s (180 atoms, 4 k-points) on 16 vCPUs, summing to 22 min.", "r²SCAN single point, 2 runs (108 atoms, 1 k-point): 38 to 53 s each on 4 vCPUs (Intel Xeon).", "r²SCAN DFPT permittivity and Born charges with their ground state (36 atoms, 32 k-points, further k-points of its own for the field's response): 57 s on 16 vCPUs (Intel Xeon).", "phono3py, harmonic phonons, after a fit of force constants to given forces (36 atoms, 125 q-points): 59 s on 16 vCPUs (AMD EPYC).", "phono3py, phonon Boltzmann transport by relaxation times with three-phonon scattering, after a fit of force constants to given forces (36 atoms, 125 q-points): 92 s on 16 vCPUs (AMD EPYC).", "Together these used 6.8 vCPU-hours."]}}